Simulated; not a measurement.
{"formula": "BeSiN2", "space_group": "I-42d", "property": "point defect", "of": {"defect": "Be on Si's site"}, "method": {"name": "DD-RSH-CAM supercell at one k-point, with the atoms held where r²SCAN left them after a search in PBEsol, and corrected for its size", "program": "VASP 6.6.1, with our DFT code for the band gap and the permittivities, and pydefect 0.10.1 for the correction"}, "notes": ["Charges from +4 to −2 were calculated, in a supercell of 96 atoms whose images lie 9.5 Å apart. There, at one mean-value k-point, away from Γ, VASP relaxed 23 defect structures with PBEsol, and then, with r²SCAN, the best at each charge that the defect held. A relaxation stops, often at its first step in the second functional, once it is predicted to gain under 4 meV more in the first or 8 meV in the second, and that gain is counted. One that runs out of steps may have up to 50 meV left. The size correction (after Kumagai and Oba) uses a static permittivity of 8.2 to 8.4 by axis.", "This Be has no valence electron left to give once the defect's charge is −2, so at 0 and +2 the further holes are on the host's atoms. Only the nearest neighbours are listed, so longer bonds may be left out.", "The remaining notes are on the crystal's structure and ground state.", "The gap in r²SCAN is typically 20 to 30% too narrow, by our tests."], "caution": "Some of these results are doubtful; see the notes after them.", "values": {"host_band_gap_eV": 5.81, "stable_charges": [2, 1, 0, -1, -2], "transition_levels": [{"charges": "+2/+1", "above_valence_band_eV": 0.22, "below_conduction_band_eV": 5.59}, {"charges": "+1/0", "above_valence_band_eV": 1.52, "below_conduction_band_eV": 4.29}, {"charges": "0/-1", "above_valence_band_eV": 1.98, "below_conduction_band_eV": 3.82}, {"charges": "-1/-2", "above_valence_band_eV": 2.65, "below_conduction_band_eV": 3.15}]}, "structure": {"cell": {"a": 4.051, "c": 8.116}, "sites": [["Be", "4a", 0, 0, 0], ["Si", "4b", 0, 0, 0.5], ["N", "8d", 0.2558, 0.25, 0.125]], "relaxed_in": "r²SCAN", "starting_structure": "a calculated one from the Alexandria database"}, "ground_state": {"method": "r²SCAN", "program": "our DFT code", "energy_above_hull_meV_per_atom": 0, "magnetic_order": "none"}, "notes_on_the_results": {"notes": ["VASP then ran DD-RSH-CAM on seven of the defect's structures and on the perfect cell, with the atoms held. Those are the states that were stable in r²SCAN or might become so, and the hybrid hasn't tested any other charge. The valence-band top is the perfect cell's highest level, moved by r²SCAN's step from its k-point to the true top, and the gap of 5.8 eV is DD-RSH-CAM's by our DFT code. DD-RSH-CAM's share of exact exchange falls from 100% at short range to 23% at long range, which is the inverse of the crystal's electronic permittivity, and is half way between at 0.3 Å.", "As the Fermi level rises through the gap, the defect's charge goes from +2 to +1, then 0, then −1, then −2. (+2/+1) lies 0.22 eV above the valence-band top and 5.59 eV below the conduction-band bottom. (+1/0) lies 1.52 eV above the valence-band top and 4.29 eV below the conduction-band bottom. (0/−1) lies 1.98 eV above the valence-band top and 3.82 eV below the conduction-band bottom. (−1/−2) lies 2.65 eV above the valence-band top and 3.15 eV below the conduction-band bottom.", "Counting from the valence-band top, the study from r²SCAN's energies, in HSE06's gap of 4.9 eV, has (+2/+1) at 0.15 eV; (+1/0) at 1.01 eV; (0/−1) unsettled at 1.12 eV; (−1/−2) at 2.30 eV. That puts (+2/+1) 4.72 eV, (+1/0) 3.86 eV and (−1/−2) 2.57 eV below HSE06's conduction-band bottom. That study's energy at a charge of −1 isn't plain r²SCAN's, whose self-interaction tends to spread a carrier. The trapped hole's energy is taken from its orbital, as calculated in the same structure without that carrier.", "At a charge of −2, it has 4 N at 1.76 Å, where Si had 4 N at 1.74 Å. At a charge of −1, with one unpaired electron and 66% of the atoms' spin on one N, it has 3 N at 1.68 Å, where Si had 4 N at 1.74 Å (of which 1 N is now 2.20 Å away), and lies 0.3 Å off the site. At a charge of 0, it has 4 N at 1.65 to 1.70 Å, where Si had 4 N at 1.74 Å, and lies 0.3 Å off the site, and two N have formed a bond of 1.63 Å. At a charge of +1, with one unpaired electron and 81% of the atoms' spin on two N, it has 4 N at 1.60 to 1.82 Å, where Si had 4 N at 1.74 Å, and lies 0.3 Å off the site, and 2 N atoms have moved 0.8 Å off their sites, and two N have formed a bond of 1.44 Å. At a charge of +2, it has 4 N at 1.58 to 1.89 Å, where Si had 4 N at 1.74 Å, and lies 0.4 Å off the site, and 2 N atoms have moved 0.8 Å off their sites, and two N have formed a bond of 1.36 Å.", "At a charge of +2, DD-RSH-CAM leaves a force of 3.0 eV/Å, net of any in the perfect cell, on an atom, so that state might gain up to some tenths of an eV by relaxing. With self-interaction taken out, the study in r²SCAN traps a hole 2.30 eV from the valence-band top, at a charge of −1. Methods can differ by half an eV or more on such a carrier, even on one structure.", "That near the valence-band top, and at so high a charge, (+2/+1) may not lie in the gap at all, given the error of the correction for the cell's size.", "Another form of this crystal is 2 meV per atom lower, so this one may be unstable to a distortion that this supercell can't hold."], "on_the_method": {"known_error": "This sort of defect wasn't checked systematically, but donors' levels deeper than 0.1 eV were 0.4 eV from measured ones on average, and anion vacancies' 0.2 eV."}}, "run_times": {"this_property": ["Our DFT code, r²SCAN DFPT permittivity and Born charges with their ground state (8 atoms, 128 k-points, further k-points of its own for the field's response): 7 s on 4 vCPUs (AMD EPYC).", "Our DFT code, RPA@r²SCAN dielectric matrix at one q-point with its ground state (8 atoms, 9 k-points, 598 empty bands, 150 eV screening cutoff): 9 s on 4 vCPUs (Intel Xeon).", "Our DFT code, DD-RSH-CAM single point (8 atoms, 75 k-points): 6 s on 16 vCPUs (Intel Xeon).", "Our DFT code, DD-RSH-CAM's screened stand-in single point with band energies (8 atoms, 75 k-points, bands at 1 k-point): 9 s on 16 vCPUs (Intel Xeon).", "Our DFT code, r²SCAN single point (8 atoms, 128 k-points): 5 s on 4 vCPUs (Intel Xeon).", "Our DFT code, HSE06 single point with band energies (8 atoms, 75 k-points, bands at 1 k-point): 8 s on 16 vCPUs (Intel Xeon).", "Our DFT code, r²SCAN single point with band energies (8 atoms, 245 k-points, bands at 4 k-points): 5 s on 4 vCPUs (Intel Xeon).", "Our DFT code, r²SCAN DFPT Γ-point phonons, permittivity and Born charges with their ground state (8 atoms, 128 k-points, further k-points of its own for the field's response): 17 s on 4 vCPUs (AMD EPYC).", "pydefect, finite-size charge corrections, 34 runs: 2 to 6 s each on 4 vCPUs, summing to 87 s.", "Its runs, timed or not, include those on the perfect crystal, and the semilocal search for the defect's structures."]}}